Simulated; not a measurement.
{"formula": "VRh5Ga4", "space_group": "Cmmm", "property": "relaxed structure and formation energy", "method": {"name": "r²SCAN", "program": "dft", "known_error": "On magnetic metals in our tests, it missed measured formation enthalpies by 0.08 eV per atom and volumes by 2% on average. Its competing phases and elements may have used any of our builds. Put on one zero, their energies agreed within 0.13 meV per atom in nine of ten, but about one magnetic run in fifty ended in another state."}, "notes": ["A learned potential took the relaxation's first steps, and DFT finished it. No distortion of lower symmetry was looked for, except any that an order of spins or orbitals brings, so the crystal may be unstable against one.", "The hull is built from a list of measured and predicted phases of these elements, in the same method. Most of those were relaxed by a learned potential and then loosely by DFT, which in a few left the potential's cell as it was.", "In our tests the cohesive energies of 22 transition metals missed by 0.4 eV per atom on average, and a compound carries its elements' errors in proportion.", "The states at the Fermi level are averaged over about 0.1 eV.", "A label such as V1 counts that element's sites, in the structure's order.", "The formation energy is relative to bcc V, fcc Rh and α-Ga.", "Our list of phases has no other structure of this formula, so none was compared.", "r²SCAN can give a metal moments that are too large, or that the real one lacks, and can choose the wrong order."], "caution": "Some of these results are doubtful; see the notes after them.", "values": {"formation_energy_eV_per_atom": -0.662, "energy_above_hull_meV_per_atom": 23, "cohesive_energy_eV_per_atom": 4.98, "band_gap_eV": 0.0, "states_at_fermi_level_per_eV_per_atom": 0.42, "unenhanced_sommerfeld_coefficient_mJ_per_K2_per_mol_of_atoms": 0.99, "density_g_per_cm3": 10.32, "volume_Å3_per_atom": 13.58, "magnetic_order": "ferrimagnetic", "kind_of_order_is_decided_in_this_method": false, "net_moment_μB_per_formula_unit": 0.15, "dimensions_of_bonding": 3, "is_polar": false, "nearest_neighbours_Å": {"Rh–Ga": 2.55, "V–Rh": 2.66}, "neighbours": {"V1 and V2": "8 Rh at 2.66 to 2.70 Å and 4 V at 2.72 to 3.10 Å", "Rh1, Rh3, Rh4 and Rh5": "8 Ga at 2.57 to 2.64 Å and 6 Rh at 2.92 to 3.10 Å", "Rh2 and Rh6": "4 Ga at 2.55 to 2.57 Å, 4 V at 2.66 to 2.68 Å and 5 Rh at 2.92 to 3.10 Å", "Rh7": "4 Ga (2 at 2.59 and 2 at 2.60 Å), 4 V (2 at 2.68 and 2 at 2.70 Å) and 4 Rh (3 at 2.92 and 1 at 2.94 Å)", "Rh8": "8 Ga (4 at 2.57, 2 at 2.60 and 2 at 2.61 Å) and 5 Rh (2 at 2.92, 2 at 2.93 and 1 at 3.08 Å)", "Ga1, Ga2, Ga3 and Ga4": "8 Rh at 2.55 to 2.64 Å and 4 Ga at 2.87 to 3.00 Å"}, "shortest_distances_of_other_pairs_Å": {"V–Ga": 3.24}, "lowest_mixture_of_other_formulas": [{"formula": "RhGa", "space_group": "Pm-3m", "share_of_atoms": 0.6, "formation_energy_eV_per_atom": -0.727, "structure_is_from": "the Materials Project"}, {"formula": "Rh2VGa", "space_group": "I4/mmm", "share_of_atoms": 0.4, "formation_energy_eV_per_atom": -0.622, "structure_is_from": "OQMD"}], "energy_above_that_mixture_meV_per_atom": 23}, "structure": {"cell": {"a": 11.708, "b": 31.73, "c": 2.925}, "sites": [["V", "4g", 0.1163, 0, 0], ["V", "4g", 0.3813, 0, 0], ["Rh", "4f", 0.25, 0.25, 0.5], ["Rh", "4j", 0, 0.0563, 0.5], ["Rh", "4j", 0, 0.153, 0.5], ["Rh", "4j", 0, 0.2501, 0.5], ["Rh", "4j", 0, 0.3475, 0.5], ["Rh", "4j", 0, 0.4453, 0.5], ["Rh", "8q", 0.2492, 0.4483, 0.5], ["Rh", "8q", 0.2499, 0.3472, 0.5], ["Ga", "8p", 0.1249, 0.201, 0], ["Ga", "8p", 0.1247, 0.2991, 0], ["Ga", "8p", 0.1272, 0.398, 0], ["Ga", "8p", 0.128, 0.1022, 0]], "relaxed_in": "r²SCAN", "before_relaxation": {"source": "a calculated one from the Alexandria database", "space_group": "P4/mmm", "cell": {"a": 2.921, "c": 16.349}, "sites": [["V", "1a", 0, 0, 0], ["Rh", "1d", 0.5, 0.5, 0.5], ["Rh", "2h", 0.5, 0.5, 0.1065], ["Rh", "2h", 0.5, 0.5, 0.3036], ["Ga", "2g", 0, 0, 0.204], ["Ga", "2g", 0, 0, 0.4014]]}}, "notes_on_the_results": {"notes": ["Another order lies about as low in the rougher runs, and the net moment is small, so the kind of order isn't decided.", "The crystal's structure is within 0.1 Å of space group Pmmm.", "The crystal's relaxation began in space group P4/mmm with 10 atoms in the primitive cell, and didn't keep that symmetry."]}, "run_times": {"relaxation_and_ground_state": ["The learned potential PET-OMat, first guess at the structure, which DFT may not use (10 atoms): 8 s on 4 vCPUs (Intel Xeon).", "r²SCAN single point, 5 runs (10 atoms): from 11 s (64 k-points, spin-polarised) to 28 s (512 k-points, spin-polarised, light settings) on 4 vCPUs (AMD EPYC), summing to 1.8 min.", "r²SCAN single point, 18 runs (spin-polarised): from 12 s (10 atoms, 676 k-points) to 8.6 min (40 atoms, 200 k-points, light settings) on 16 vCPUs (AMD EPYC), summing to 28 min.", "r²SCAN relaxation, 7 runs (spin-polarised): from 19 s (10 atoms, 324 k-points, 7 steps) to 5.6 min (40 atoms, 288 k-points, 5 steps) on 16 vCPUs, summing to 17 min.", "r²SCAN single point with band energies (40 atoms, 288 k-points, bands at 106 k-points, spin-polarised): 4.2 min on 16 vCPUs (AMD EPYC).", "Together these used 13 vCPU-hours."]}}